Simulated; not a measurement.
{"title": "On amorphous ZrF₄, one Zr atom takes 3 C₂H₅ in exchange for the surface's halide", "sort": "ligand exchange", "process": "A model of a step in thermal atomic layer etching. Materials and reagents are varied systematically, so this pair needn't be a known or workable etch.", "surface": "amorphous ZrF₄. The reacting atom is one of the top Zr atoms, chosen for its low coordination. It starts with 6 F as neighbours, of which 1 F is terminal.", "notation": "Each energy is that of its equation's right side less the left, so it's negative where energy is released. What isn't in square brackets is a gas.", "series": [{"series": "On fluorides and fluorinated surfaces, a metal atom takes 3 C₂H₅ in exchange for the surface's halide", "what_changes": "the surface", "here": "amorphous ZrF₄"}, {"series": "On surfaces of ZrF₄, a metal atom takes 3 C₂H₅ in exchange for the surface's halide", "what_changes": "the face or the site", "here": "amorphous ZrF₄"}, {"series": "On amorphous ZrF₄, one Zr atom takes 3 of an anionic ligand in exchange for the surface's halide", "what_changes": "the ligand", "here": "C₂H₅"}, {"series": "On amorphous ZrF₄, one Zr atom takes one C₂H₅ after another", "what_changes": "their number", "here": 3}], "method": {"slab": "The slab is the lowest of 16 melts that were quenched within about 25 ps by the learned potential PET-MAD with D3(BJ). Both its sides were relaxed in r²SCAN+rVV10 before its lowest atoms were held. For this record DFT relaxed all but the 29 held atoms of the slab's 105 (Zr₂₁F₈₄), in a periodic cell of 11.80 by 11.80 Å at 90° (1.39 nm²) that is 32.5 Å high.", "dft": "Plane-wave PAW DFT in our DFT code, with a cutoff of 570 eV (around which the plane waves fade out), the Γ point alone, Gaussian smearing of 0.02 eV and a dipole correction. Each gas is one molecule in a box, at the same cutoff. Structures were converged on r²SCAN+rVV10's own forces, to 0.03 eV/Å unless a doubt says otherwise, by our optimiser, in which a learned potential only chooses the next point. Each energy is then a single point with a search for lower electronic states, magnetic ones included. The values in HSE06-D3(BJ), rev-vdW-DF2, RPBE and ωB97M-V are such single points on r²SCAN+rVV10's structures, and not those methods' own minima or saddles. RPBE has no dispersion term, so can put a state that dispersion binds, as it does a large adsorbed molecule, far too high.", "search": "Each changed surface was searched with the potential PET-MAD-S 1.6, learned from r²SCAN without spin, with D3(BJ) added, in 432 to 480 relaxations from random starts, short hot dynamics, ligands placed anew and hops of anions. Only forms in which every ligand is whole and bonded to the reacting atom, and no other metal atom has moved by over 1.6 Å, were counted. Those counts include a deeper search, from new starts and with more moves of anions, for the surface with 2 C₂H₅ on its Zr atom and 2 F fewer, the surface with 3 C₂H₅ on its Zr atom and 3 F fewer and the surface without its Zr atom and 4 F. Molecules' shapes and spins were searched with the learned potential OrbMol-v2. DFT relaxed the lowest one or few of each, and its own lowest is given. A lower form may exist."}, "known_errors": ["This sort missed our check against the temperatures at which chlorosilanes and TiCl₄ begin to etch fluoride powders, which tests only an order. Over 17 cases, the energy of an atom's whole removal from one flat face in r²SCAN+rVV10 put 28 of 38 like pairs (74%) in the measured order, where the mark was 75% and chance gives 50%. Those cases rest on seven slabs, and no other ligand or sort of surface was tested.", "Those repeats were made without any deeper search. On halides, slabs with 1.5 to 2.1 times the atoms changed 12 cases' energies by 0.076 eV on average (2.1% of their mean size), and by at most 0.22. VASP, on the same structures and where it found the same total moments, changed 26 cases' energies by 0.035 eV on average (1.3% of their mean size), and by at most 0.18. A finer k-mesh changed 24 cases' energies by 0.007 eV on average (0.2% of their mean size), and by at most 0.08.", "With two or more ligands on the atom, one search alone can miss a far lower form. ", "Molecules and crystals passed our check of the changes between like cases, against measured or tabulated enthalpies, which include the vibrations that these energies lack. r²SCAN+rVV10's mean errors, with their shares of the enthalpies' mean size, were 0.17 eV (5%) for 19 sublimations of halides, 0.10 eV (9%) for 13 gaseous dimers and adducts, 0.31 eV (33%) for 9 gas reactions that each exchange two to four F for Cl (half of it from InF₃ alone) and 0.33 eV (35%) for 4 reactions that form gaseous acetylacetonates. In the first two groups its values mostly lie above the enthalpies. On r²SCAN+rVV10's structures the four shares were 4, 8, 50 and 52% in HSE06-D3(BJ); 11, 10, 39 and 46% in rev-vdW-DF2; 43, 42, 41 and 53% in RPBE; 4, 5, 35 and 24% in ωB97M-V.", "Energies are electronic ones, extrapolated to no smearing, with no zero-point, thermal or entropy terms and no spin–orbit coupling. They hold for this slab and coverage, and the slab's size wasn't varied for this case.", "These are differences between minima. No barrier was calculated, nor any decomposition of the ligands, and each gas is the one written molecule, though some would condense or form larger ones."], "doubts": ["An amorphous surface has many unlike sites, and this is one site of one small model."], "values": [{"quantity": "energy to take up the last ligand from its acid", "definition": "[the surface with 2 C₂H₅ on its Zr atom and 2 F fewer] + C₂H₆ → [the surface with 3 C₂H₅ on its Zr atom and 3 F fewer] + HF", "eV": {"r²SCAN+rVV10": 2.84, "HSE06-D3(BJ)": 2.73, "rev-vdW-DF2": 2.79, "RPBE": 3.44, "ωB97M-V": 2.85}, "agreement": "The 4 methods with dispersion agree on the sign, and span 0.12 eV, or 4% of r²SCAN+rVV10's value. RPBE, without dispersion, has the same sign as r²SCAN+rVV10."}, {"quantity": "energy for the atom to leave with its ligands", "definition": "[the surface with 3 C₂H₅ on its Zr atom and 3 F fewer] → [the surface without its Zr atom and 4 F] + ZrF(C₂H₅)₃", "eV": {"r²SCAN+rVV10": 2.78, "HSE06-D3(BJ)": 2.72, "rev-vdW-DF2": 2.28, "ωB97M-V": 2.75}}, {"quantity": "energy for the atom to leave as its plain halide", "definition": "[the starting surface] → [the surface without its Zr atom and 4 F] + ZrF₄", "eV": {"r²SCAN+rVV10": 2.97, "HSE06-D3(BJ)": 2.73, "rev-vdW-DF2": 2.39, "ωB97M-V": 2.97}}, {"quantity": "energy of the whole removal from this site", "definition": "[the starting surface] + 3 C₂H₆ → [the surface without its Zr atom and 4 F] + ZrF(C₂H₅)₃ + 3 HF", "eV": {"r²SCAN+rVV10": 10.57, "HSE06-D3(BJ)": 10.01, "rev-vdW-DF2": 9.85, "RPBE": 9.01, "ωB97M-V": 10.49}, "agreement": "The 4 methods with dispersion agree on the sign, and span 0.72 eV, or 7% of r²SCAN+rVV10's value. RPBE, without dispersion, has the same sign as r²SCAN+rVV10."}, {"quantity": "energy to take up the last ligand from another reagent", "definition": "[the surface with 2 C₂H₅ on its Zr atom and 2 F fewer] + Zn(C₂H₅)₂ → [the surface with 3 C₂H₅ on its Zr atom and 3 F fewer] + ZnF(C₂H₅)", "eV": {"r²SCAN+rVV10": 1.52, "HSE06-D3(BJ)": 1.51, "rev-vdW-DF2": 1.53, "RPBE": 2.16, "ωB97M-V": 1.59}, "agreement": "The 4 methods with dispersion agree on the sign, and span 0.08 eV, or 5% of r²SCAN+rVV10's value. RPBE, without dispersion, has the same sign as r²SCAN+rVV10."}, {"quantity": "energy of the whole removal from this site by that reagent", "definition": "[the starting surface] + 3 Zn(C₂H₅)₂ → [the surface without its Zr atom and 4 F] + ZrF(C₂H₅)₃ + 3 ZnF(C₂H₅)", "eV": {"r²SCAN+rVV10": 6.62, "HSE06-D3(BJ)": 6.36, "rev-vdW-DF2": 6.05, "ωB97M-V": 6.71}}], "notes": ["In the search for the surface with 2 C₂H₅ on its Zr atom and 2 F fewer, the learned potential met a form 2.60 eV below its own lowest, in which a ligand broke up or bonded to another atom than a metal's, and which DFT didn't calculate. That potential is unreliable where electrons pass to such a metal: it put a hydride on ZrF₄ 2.2 eV lower with its H moved to an F, which in r²SCAN+rVV10 is 2.7 eV higher.", "With 2 C₂H₅, a form with a ligand on a neighbouring atom may lie lower.", "In the search for the surface with 3 C₂H₅ on its Zr atom and 3 F fewer, the learned potential met a form 2.89 eV below its own lowest, in which a ligand broke up or bonded to another atom than a metal's, and which DFT didn't calculate. That potential is unreliable where electrons pass to such a metal: it put a hydride on ZrF₄ 2.2 eV lower with its H moved to an F, which in r²SCAN+rVV10 is 2.7 eV higher.", "With 3 C₂H₅, a form with a ligand on a neighbouring atom may lie lower."], "states": {"about": "All of these are r²SCAN+rVV10's, unless a key names another method. An atom's number is its place in the cell, and a bonded neighbour is any atom within about 1.3 times the sum of the covalent radii. A slab's gap and edges are those of the whole thin slab at its k-points, surface states and underside included, so they aren't the material's own. Where a molecule has no bound empty level, its LUMO is a state of its box. The dipole is the whole cell's, and is positive where its positive end is on top. Numbers differ from state to state. Positions are those of the reacting atom, its ligands and their bonded neighbours, or of the atoms around a vacancy, with the vacuum along +z.", "each": [{"state": "the starting surface", "formula": "Zr₂₁F₈₄", "bonded_neighbours_Å": {"Zr91": "F26 1.87, F61 2.02, F31 2.03, F56 2.04, F35 2.05, F71 2.12"}, "bonds_that_tie_it_to_the_surface_Å": {"Zr91": [2.02, 2.03, 2.04, 2.05, 2.12]}, "bader_charges_e": {"Zr91": 2.89}, "gap_eV": {"r²SCAN+rVV10": 5.57, "HSE06-D3(BJ)": 7.06}, "band_edges_from_the_vacuum_eV": {"r²SCAN+rVV10": {"highest_filled": -10.66, "lowest_empty": -5.09}, "HSE06-D3(BJ)": {"highest_filled": -11.84, "lowest_empty": -4.78}}, "dipole_e_Å": -0.31, "positions_Å": "F26 0.28 5.49 17.56; F31 -1.58 5.10 15.17; F35 2.39 5.20 15.39; F56 0.40 7.38 15.39; F61 0.55 3.36 15.47; F71 0.56 5.50 13.59; Zr91 0.37 5.36 15.69"}, {"state": "the surface with 2 C₂H₅ on its Zr atom and 2 F fewer", "formula": "Zr₂₁C₄H₁₀F₈₂", "other_starts_relaxed_by_dft_lie_higher_by_eV": [0.0, 0.01, 0.04], "bonded_neighbours_Å": {"Zr89": "F60 2.16, F55 2.17, F34 2.21, F69 2.26, F30 2.26, C111 2.21, C104 2.22"}, "bonds_that_tie_it_to_the_surface_Å": {"Zr89": [2.16, 2.17, 2.21, 2.26, 2.26]}, "ligands'_bonds_to_metal_atoms_Å": ["C₂H₅: C104–Zr89 2.22", "C₂H₅: C111–Zr89 2.21"], "rise_from_its_starting_place_Å": 0.17, "bader_charges_e": {"Zr89": 2.49, "C104": -0.39, "C111": -0.4, "sum over the ligands": -0.86}, "gap_eV": {"r²SCAN+rVV10": 1.4, "HSE06-D3(BJ)": 2.32}, "dipole_e_Å": -0.13}, {"state": "the surface with 3 C₂H₅ on its Zr atom and 3 F fewer", "formula": "Zr₂₁C₆H₁₅F₈₁", "other_starts_relaxed_by_dft_lie_higher_by_eV": [0.07, 0.13, 0.19], "bonded_neighbours_Å": {"Zr88": "F30 2.11, F54 2.23, F59 2.26, F68 2.40, C103 2.22, C110 2.22, C117 2.58, C104 2.72, H120 2.32, H119 2.37"}, "bonds_that_tie_it_to_the_surface_Å": {"Zr88": [2.11, 2.23, 2.26, 2.4]}, "ligands'_bonds_to_metal_atoms_Å": ["C₂H₅: C103–Zr88 2.22, C104–Zr88 2.72", "C₂H₅: C110–Zr88 2.22", "C₂H₅: C117–Zr88 2.58, C117–Zr92 2.27"], "rise_from_its_starting_place_Å": 0.35, "bader_charges_e": {"Zr88": 2.41, "C103": -0.38, "C110": -0.4, "C117": -0.49, "sum over the ligands": -1.26}, "gap_eV": {"r²SCAN+rVV10": 1.61, "HSE06-D3(BJ)": 2.53}, "band_edges_from_the_vacuum_eV": {"r²SCAN+rVV10": {"highest_filled": -6.13, "lowest_empty": -4.52}, "HSE06-D3(BJ)": {"highest_filled": -6.74, "lowest_empty": -4.21}}, "dipole_e_Å": 0.14, "positions_Å": "F30 -1.67 5.03 15.03; F54 0.52 7.48 15.37; F59 0.45 3.33 15.15; F68 0.47 5.57 13.66; Zr88 0.15 5.39 16.04; Zr92 4.30 4.41 14.45; C103 0.66 4.24 17.88; C104 -0.63 3.43 17.76; H105 1.53 3.60 17.91; H106 0.66 4.89 18.76; H107 -1.23 3.43 18.67; H108 -1.35 3.82 17.00; H109 -0.44 2.40 17.45; C110 -1.07 6.62 17.43; C111 -2.08 6.15 18.46; H112 -1.57 7.29 16.71; H113 -0.30 7.26 17.90; H114 -1.60 5.59 19.26; H115 -2.84 5.50 18.01; H116 -2.61 6.99 18.92; C117 2.71 5.37 15.75; C118 3.09 6.33 16.87; H119 2.18 5.82 14.91; H120 2.27 4.44 16.13; H121 3.67 7.17 16.51; H122 3.68 5.81 17.63; H123 2.22 6.76 17.40"}, {"state": "C₂H₆", "formula": "C₂H₆", "bonded_neighbours_Å": {"H1": "C2 1.09"}, "bader_charges_e": {"H1": -0.02, "C2": 0.06}}, {"state": "HF", "formula": "HF", "bonded_neighbours_Å": {"H1": "F2 0.92"}, "bader_charges_e": {"H1": 0.72, "F2": -0.72}}, {"state": "the surface without its Zr atom and 4 F", "formula": "Zr₂₀F₈₀", "other_starts_relaxed_by_dft_lie_higher_by_eV": [0.04, 0.15, 0.18, 0.2], "bonded_neighbours_Å": {"F26": "Zr81 1.88", "F67": "Zr86 2.07, Zr82 2.27", "Zr81": "F26 1.88, F5 2.03, F22 2.06, F23 2.13, F55 2.13, F24 2.14, F15 2.39", "Zr82": "8 F at 1.87 to 2.27", "Zr86": "8 F at 2.04 to 2.71", "F34": "Zr90 1.88", "Zr100": "F20 1.88, F30 1.91, F47 2.07, F39 2.08, F45 2.10, F68 2.21", "Zr91": "F40 1.86, F33 2.06, F15 2.08, F19 2.12, F18 2.14, F1 2.26, F58 2.27"}, "gap_eV": {"r²SCAN+rVV10": 5.75, "HSE06-D3(BJ)": 7.24}, "dipole_e_Å": -0.05, "positions_Å": "F26 10.08 4.78 15.34; F34 16.35 15.96 15.55; F67 12.20 6.80 13.77; Zr81 9.21 3.91 13.92; Zr82 11.97 9.03 14.14; Zr86 11.76 6.28 11.81; Zr91 7.92 8.02 14.15; Zr100 13.15 12.91 14.83"}, {"state": "ZrF(C₂H₅)₃", "formula": "ZrC₆H₁₅F", "other_starts_relaxed_by_dft_lie_higher_by_eV": [0.03], "bonded_neighbours_Å": {"Zr1": "F2 1.91, C17 2.21, C10 2.23, C3 2.23, C18 2.76"}, "bader_charges_e": {"Zr1": 2.28, "F2": -0.71, "C3": -0.44, "C10": -0.45, "C17": -0.43}, "homo_lumo_gap_eV": {"r²SCAN+rVV10": 4.23, "HSE06-D3(BJ)": 5.23}, "positions_Å": "Zr1 9.98 8.59 7.54; F2 9.37 7.47 6.11; C3 8.16 9.23 8.65; C4 7.46 10.30 7.81; H5 8.41 9.61 9.65; H6 7.50 8.37 8.80; H7 8.08 11.19 7.67; H8 6.53 10.65 8.27; H9 7.20 9.93 6.82; C10 11.35 7.38 8.81; C11 12.85 7.64 8.62; H12 11.06 7.58 9.86; H13 11.13 6.32 8.64; H14 13.11 8.69 8.83; H15 13.47 7.03 9.27; H16 13.16 7.44 7.59; C17 11.08 10.39 6.88; C18 11.16 10.97 8.30; H19 12.07 10.11 6.51; H20 10.64 11.09 6.17; H21 12.08 11.51 8.50; H22 11.12 10.20 9.09; H23 10.32 11.65 8.51"}, {"state": "ZrF₄", "formula": "ZrF₄", "bonded_neighbours_Å": {"Zr1": "F5 1.90, F3 1.90, F2 1.90, F4 1.90"}, "bader_charges_e": {"Zr1": 2.75, "F5": -0.69}}, {"state": "Zn(C₂H₅)₂", "formula": "ZnC₄H₁₀", "bonded_neighbours_Å": {"Zn1": "C2 1.93, C9 1.93"}, "bader_charges_e": {"Zn1": 0.78, "C9": -0.31}}, {"state": "ZnF(C₂H₅)", "formula": "ZnC₂H₅F", "bonded_neighbours_Å": {"Zn1": "F2 1.74, C3 1.90"}, "bader_charges_e": {"Zn1": 0.99, "F2": -0.72, "C3": -0.27}}]}, "run_times": ["r²SCAN+rVV10 relaxation in our DFT code, with the learned potential PET-MAD choosing the steps, 19 runs (100 to 123 atoms): 66 to 453 s each on 16 vCPUs (AMD EPYC, Intel Xeon).", "r²SCAN+rVV10 single point in our DFT code, with a search for lower electronic states, 19 runs (100 to 123 atoms): 83 to 688 s each on 16 vCPUs (AMD EPYC, AMD EPYC 9755, Intel Xeon, Intel Xeon 6975P-C).", "search for low forms with the learned potential PET-MAD and D3(BJ), 10 runs (100 to 123 atoms): 1,545 to 4,433 s each on 16 vCPUs (AMD EPYC, Intel Xeon).", "rev-vdW-DF2 single point in our DFT code, with a search for lower electronic states, 5 runs (100 to 123 atoms): 84 to 311 s each on 16 vCPUs (AMD EPYC, Intel Xeon).", "RPBE single point in our DFT code, with a search for lower electronic states, 5 runs (100 to 123 atoms): 38 to 93 s each on 16 vCPUs (AMD EPYC, AMD EPYC 9755, Intel Xeon).", "HSE06-D3(BJ) single point in our DFT code, with a search for lower electronic states, 5 runs (100 to 123 atoms): 17 to 24 s each on one H100.", "ωB97M-V single point in our DFT code, with a search for lower electronic states, 5 runs (100 to 123 atoms): 43 to 83 s each on one H100.", "search for a molecule's low forms with the learned potential OrbMol-v2, 6 runs (2 to 23 atoms): 11 to 172 s each on 8 vCPUs (AMD EPYC, Intel Xeon).", "r²SCAN+rVV10 relaxation of a molecule in our DFT code, with the learned potential OrbMol-v2 choosing the steps, 7 runs (2 to 23 atoms): 12 to 81 s each on 16 vCPUs (AMD EPYC, Intel Xeon).", "r²SCAN+rVV10 single point of a molecule in our DFT code, with a search for lower electronic states, 5 runs (2 to 15 atoms): 32 to 51 s each on 8 vCPUs (AMD EPYC).", "rev-vdW-DF2 single point of a molecule in our DFT code, with a search for lower electronic states, 5 runs (2 to 15 atoms): 18 to 36 s each on 8 vCPUs (AMD EPYC).", "RPBE single point of a molecule in our DFT code, with a search for lower electronic states, 5 runs (2 to 15 atoms): 9 to 18 s each on 8 vCPUs (AMD EPYC).", "HSE06-D3(BJ) single point of a molecule in our DFT code, with a search for lower electronic states, 2 runs (2 to 8 atoms): 19 to 24 s each on 8 vCPUs (AMD EPYC).", "ωB97M-V single point of a molecule in our DFT code, with a search for lower electronic states, 2 runs (2 to 8 atoms): 65 to 66 s each on 8 vCPUs (AMD EPYC).", "r²SCAN+rVV10 single point of a molecule in our DFT code, with a search for lower electronic states, 2 runs (23 atoms): 85 to 237 s each on 16 vCPUs (AMD EPYC, Intel Xeon).", "rev-vdW-DF2 single point of a molecule in our DFT code, with a search for lower electronic states (23 atoms): 109 s on 16 vCPUs (Intel Xeon).", "RPBE single point of a molecule in our DFT code, with a search for lower electronic states (23 atoms): 57 s on 16 vCPUs (Intel Xeon).", "HSE06-D3(BJ) single point of a molecule in our DFT code, with a search for lower electronic states (23 atoms): 63 s on 16 vCPUs (AMD EPYC).", "ωB97M-V single point of a molecule in our DFT code, with a search for lower electronic states (23 atoms): 175 s on 16 vCPUs (AMD EPYC).", "HSE06-D3(BJ) single point of a molecule in our DFT code, with a search for lower electronic states, 3 runs (5 to 15 atoms): 10 to 13 s each on one H200.", "ωB97M-V single point of a molecule in our DFT code, with a search for lower electronic states, 3 runs (5 to 15 atoms): 14 to 20 s each on one H200."]}